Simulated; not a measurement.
{"formula": "Fe3(SO4)2(OH)5·2H2O", "space_group": "P1", "property": "electric field gradients and quadrupole couplings", "method": {"name": "r²SCAN+U+rVV10 (U = 2.5 eV on Fe)", "program": "dft", "known_error": "In our tests on 74 crystals, none a known magnet or with a U, 83 quadrupole couplings lay typically 10% from the measured ones, but small ones can be far off, and in four salts with nearly degenerate d orbitals Fe's Mössbauer splittings were mostly 1.6 to 3 times too large."}, "notes": ["The gradients are for atoms at rest. Vzz is the tensor's principal value of largest size. A coupling is the size of eQVzz/h, for the isotope's tabulated quadrupole moment Q (Stone, IAEA, INDC(NDS)-0833, 2021). A site's number counts its element's sites in the structure's order.", "The gradients are those of the magnetic state, whose order, uneven filling of the orbitals or slight distortion can give a site a gradient or an asymmetry that the structure's symmetry forbids. Where it makes a site's atoms differ, the largest is given. An NQR line leaves out the hyperfine field of that order, which would split it.", "Our tests had no ²H. Where water or a CH₃, NH₃ or NH₄ group turns, a measured coupling is an average, and can be far smaller.", "The remaining notes are on the crystal's structure and ground state.", "In our tests on oxides, the gap in r²SCAN with a U missed measured ones by 0.5 eV on average, and was about as often too wide as too narrow.", "r²SCAN+U+rVV10 can choose the wrong magnetic order, or give one to a crystal that really has none."], "caution": "Some of these results are doubtful; see the notes after them.", "structure": {"cell": {"a": 6.964, "b": 7.007, "c": 7.072, "alpha": 64.18, "beta": 63.08, "gamma": 62.95}, "sites": [["Fe", "1a", 0, 0, 0], ["Fe", "1a", 0.0041, 0.5253, 0.4784], ["Fe", "1a", 0.4943, 0.0137, 0.4959], ["H", "1a", 0.1299, 0.9594, 0.4499], ["H", "1a", 0.2932, 0.6988, 0.1731], ["H", "1a", 0.3017, 0.3109, 0.216], ["H", "1a", 0.3089, 0.7356, 0.7949], ["H", "1a", 0.6833, 0.2991, 0.1835], ["H", "1a", 0.7037, 0.3233, 0.7927], ["H", "1a", 0.7687, 0.7843, 0.7002], ["H", "1a", 0.901, 0.0921, 0.3944], ["H", "1a", 0.9079, 0.1582, 0.6356], ["S", "1a", 0.2985, 0.3269, 0.8059], ["S", "1a", 0.6772, 0.7002, 0.191], ["O", "1a", 0.1264, 0.7466, 0.2198], ["O", "1a", 0.1565, 0.1916, 0.9928], ["O", "1a", 0.157, 0.5156, 0.6701], ["O", "1a", 0.2564, 0.8988, 0.7557], ["O", "1a", 0.2647, 0.2807, 0.3747], ["O", "1a", 0.3867, 0.415, 0.8931], ["O", "1a", 0.4826, 0.8435, 0.3303], ["O", "1a", 0.4935, 0.1856, 0.6672], ["O", "1a", 0.5901, 0.6075, 0.1092], ["O", "1a", 0.7313, 0.7463, 0.607], ["O", "1a", 0.7369, 0.1354, 0.2299], ["O", "1a", 0.8152, 0.8388, 0.002], ["O", "1a", 0.821, 0.5154, 0.3263], ["O", "1a", 0.8702, 0.2592, 0.7382], ["O", "1a", 0.9675, 0.0236, 0.514]], "relaxed_in": "r²SCAN+U+rVV10 (U = 2.5 eV on Fe)", "starting_structure": "a calculated one from the Materials Cloud three-dimensional crystals database, as copied in the data set Massive Atomic Diversity"}, "values": {"sites": {"Fe1": {"Vzz_1e21_V_per_m2": -5.67, "asymmetry": 0.74}, "Fe2": {"Vzz_1e21_V_per_m2": -6.79, "asymmetry": 0.5}, "Fe3": {"Vzz_1e21_V_per_m2": 5.56, "asymmetry": 0.56}, "H1": {"Vzz_1e21_V_per_m2": 4.02, "asymmetry": 0.11, "isotope": "2H", "quadrupole_coupling_size_MHz": 0.278, "highest_NQR_line_MHz": 0.216}, "H2": {"Vzz_1e21_V_per_m2": 3.39, "asymmetry": 0.08, "isotope": "2H", "quadrupole_coupling_size_MHz": 0.235, "highest_NQR_line_MHz": 0.181}, "H3": {"Vzz_1e21_V_per_m2": 3.79, "asymmetry": 0.08, "isotope": "2H", "quadrupole_coupling_size_MHz": 0.262, "highest_NQR_line_MHz": 0.202}, "H4": {"Vzz_1e21_V_per_m2": 3.73, "asymmetry": 0.09, "isotope": "2H", "quadrupole_coupling_size_MHz": 0.257, "highest_NQR_line_MHz": 0.199}, "H5": {"Vzz_1e21_V_per_m2": 3.63, "asymmetry": 0.05, "isotope": "2H", "quadrupole_coupling_size_MHz": 0.251, "highest_NQR_line_MHz": 0.191}, "H6": {"Vzz_1e21_V_per_m2": 3.38, "asymmetry": 0.04, "isotope": "2H", "quadrupole_coupling_size_MHz": 0.234, "highest_NQR_line_MHz": 0.178}, "H7": {"Vzz_1e21_V_per_m2": 3.99, "asymmetry": 0.09, "isotope": "2H", "quadrupole_coupling_size_MHz": 0.276, "highest_NQR_line_MHz": 0.213}, "H8": {"Vzz_1e21_V_per_m2": 3.46, "asymmetry": 0.14, "isotope": "2H", "quadrupole_coupling_size_MHz": 0.239, "highest_NQR_line_MHz": 0.188}, "H9": {"Vzz_1e21_V_per_m2": 0.8, "asymmetry": 0.25, "isotope": "2H", "quadrupole_coupling_size_MHz": 0.055, "highest_NQR_line_MHz": 0.045}, "S1": {"Vzz_1e21_V_per_m2": -1.81, "asymmetry": 0.1, "isotope": "33S", "quadrupole_coupling_size_MHz": 3.03, "highest_NQR_line_MHz": 1.52}, "S2": {"Vzz_1e21_V_per_m2": -2.25, "asymmetry": 0.2, "isotope": "33S", "quadrupole_coupling_size_MHz": 3.78, "highest_NQR_line_MHz": 1.9}, "O1": {"Vzz_1e21_V_per_m2": -9.78, "asymmetry": 0.79, "Vzz_axis": "at 87° to the line to its nearest atom, an H", "isotope": "17O", "quadrupole_coupling_size_MHz": 6.05, "highest_NQR_line_MHz": 1.66}, "O2": {"Vzz_1e21_V_per_m2": 13.8, "asymmetry": 0.26, "Vzz_axis": "towards a neighbouring S", "isotope": "17O", "quadrupole_coupling_size_MHz": 8.52, "highest_NQR_line_MHz": 2.52}, "O3": {"Vzz_1e21_V_per_m2": 13.9, "asymmetry": 0.25, "Vzz_axis": "towards a neighbouring S", "isotope": "17O", "quadrupole_coupling_size_MHz": 8.6, "highest_NQR_line_MHz": 2.55}, "O4": {"Vzz_1e21_V_per_m2": -10.4, "asymmetry": 0.87, "Vzz_axis": "at 87° to the line to its nearest atom, an H", "isotope": "17O", "quadrupole_coupling_size_MHz": 6.43, "highest_NQR_line_MHz": 1.74}, "O5": {"Vzz_1e21_V_per_m2": -10.5, "asymmetry": 0.95, "Vzz_axis": "at 89° to the line to its nearest atom, an H", "isotope": "17O", "quadrupole_coupling_size_MHz": 6.47, "highest_NQR_line_MHz": 1.72}, "O6": {"Vzz_1e21_V_per_m2": 13.2, "asymmetry": 0.01, "Vzz_axis": "towards a neighbouring S", "isotope": "17O", "quadrupole_coupling_size_MHz": 8.14, "highest_NQR_line_MHz": 2.44}, "O7": {"Vzz_1e21_V_per_m2": 13.8, "asymmetry": 0.3, "Vzz_axis": "towards a neighbouring S", "isotope": "17O", "quadrupole_coupling_size_MHz": 8.55, "highest_NQR_line_MHz": 2.52}, "O8": {"Vzz_1e21_V_per_m2": 13.7, "asymmetry": 0.25, "Vzz_axis": "towards a neighbouring S", "isotope": "17O", "quadrupole_coupling_size_MHz": 8.5, "highest_NQR_line_MHz": 2.52}, "O9": {"Vzz_1e21_V_per_m2": 13.1, "asymmetry": 0.11, "Vzz_axis": "towards a neighbouring S", "isotope": "17O", "quadrupole_coupling_size_MHz": 8.1, "highest_NQR_line_MHz": 2.42}, "O10": {"Vzz_1e21_V_per_m2": -10.1, "asymmetry": 0.98, "isotope": "17O", "quadrupole_coupling_size_MHz": 6.25, "highest_NQR_line_MHz": 1.66}, "O11": {"Vzz_1e21_V_per_m2": 9.62, "asymmetry": 0.74, "Vzz_axis": "towards a neighbouring H", "isotope": "17O", "quadrupole_coupling_size_MHz": 5.96, "highest_NQR_line_MHz": 1.64}, "O12": {"Vzz_1e21_V_per_m2": 13.7, "asymmetry": 0.28, "Vzz_axis": "towards a neighbouring S", "isotope": "17O", "quadrupole_coupling_size_MHz": 8.48, "highest_NQR_line_MHz": 2.51}, "O13": {"Vzz_1e21_V_per_m2": 13.7, "asymmetry": 0.26, "Vzz_axis": "towards a neighbouring S", "isotope": "17O", "quadrupole_coupling_size_MHz": 8.48, "highest_NQR_line_MHz": 2.51}, "O14": {"Vzz_1e21_V_per_m2": 8.61, "asymmetry": 0.54, "Vzz_axis": "at 15° to the line to its nearest atom, an H", "isotope": "17O", "quadrupole_coupling_size_MHz": 5.33, "highest_NQR_line_MHz": 1.52}, "O15": {"Vzz_1e21_V_per_m2": -14.5, "asymmetry": 0.66, "Vzz_axis": "at 83° to the line to its nearest atom, an H", "isotope": "17O", "quadrupole_coupling_size_MHz": 8.96, "highest_NQR_line_MHz": 2.51}}}, "ground_state": {"method": "r²SCAN+U+rVV10", "program": "dft", "energy_above_hull_meV_per_atom": 0, "magnetic_order": "antiferromagnetic"}, "notes_on_the_results": {"notes": ["By Löwdin's projections, O15's p orbital along the axis of Vzz holds 1.92 electrons, and the two across it 1.54 each on average; O3's p orbital along the axis of Vzz holds 1.46 electrons, and the two across it 1.80 each on average; O7's p orbital along the axis of Vzz holds 1.46 electrons, and the two across it 1.80 each on average. These counts move charge from anions to cations, so they compare only between sites with like neighbours, and to about 0.03 electron. In our tests such counts followed large changes of a gradient, but not always those of about 10%.", "Where the asymmetry is near 1, Vzz's sign and axis say little.", "The remaining notes are on the crystal's structure and ground state.", "The crystal's relaxation began in space group R3m with 29 atoms in the primitive cell, and didn't keep that symmetry.", "In rougher runs, whose k-points may differ, another magnetic order has nearly the lowest one's energy, and a gap in r²SCAN+U+rVV10 that is about 0.3 eV narrower."]}, "run_times": {"this_property": ["r²SCAN+U+rVV10 single point with electric field gradients (58 atoms, 90 k-points, spin-polarised): 3.9 min on 16 vCPUs (AMD EPYC).", "r²SCAN+U+rVV10 single point (58 atoms, 90 k-points, spin-polarised): 3.8 min on 16 vCPUs (AMD EPYC).", "Together these used 2.1 vCPU-hours."]}}